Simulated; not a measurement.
{"formula": "Ag2Sc2TiS6", "space_group": "P-31m", "property": "effective masses", "method": {"name": "r²SCAN without spin–orbit coupling or phonons, as the bare bands' conductivity masses, averaged over each edge's carriers at 300 K", "program": "The DFT code and BoltzTraP2 26.3.1"}, "notes": ["A carrier's mass is the harmonic mean over directions.", "The distance to the next band is the least at one k-point, among the states within 0.1 eV of the edge.", "Spin–orbit coupling splits a degenerate valence top, and can make the holes' density-of-states mass lighter.", "The remaining notes are on the crystal's structure and ground state.", "r²SCAN puts Cu's and Ag's filled d levels too high, so such a compound's gap is typically 0.6 to 1.1 eV too narrow, and can close."], "caution": "Some of these results are doubtful; see the notes after them.", "values": {"electron_mass_mₑ": 0.8, "electron_masses_by_direction_mₑ": {"in the ab plane": 0.69, "along c": 1.1}, "electron_density_of_states_mass_mₑ": 1.8, "effective_density_of_conduction_states_at_300_K_per_cm3": 6e+19, "conduction_bottom_at": "L", "distance_to_the_next_conduction_band_eV": 0.29, "hole_mass_mₑ": 0.43, "hole_masses_by_direction_mₑ": {"in the ab plane": 0.37, "along c": 0.65}, "hole_density_of_states_mass_mₑ": 0.85, "effective_density_of_valence_states_at_300_K_per_cm3": 2e+19, "valence_top_at": "A", "distance_to_the_next_valence_band_eV": 0.0}, "structure": {"cell": {"a": 6.267, "c": 6.348}, "sites": [["Ag", "2c", "1/3", "2/3", 0], ["Sc", "2d", "1/3", "2/3", 0.5], ["Ti", "1b", 0, 0, 0.5], ["S", "6k", 0.3187, 0, 0.2746]], "relaxed_in": "r²SCAN", "starting_structure": "a calculated one from the Alexandria database"}, "ground_state": {"method": "r²SCAN", "program": "dft", "energy_above_hull_meV_per_atom": 18, "magnetic_order": "none"}, "notes_on_the_results": {"notes": ["Two bands meet at the valence top.", "The gap of these bands, 0.68 eV, is well under HSE06's with spin–orbit coupling, 1.24, so their edges may be other states than the real ones, or have other shapes."], "on_the_method": {"known_error": "These bands' gap is far from HSE06's, which our tests don't cover, and a light band's mass can then be off by a factor of two or more."}}, "run_times": {"this_property": ["r²SCAN single point with band energies (11 atoms, 5×5×5 k-mesh, bands at 44 k-points): 12 s on 4 vCPUs (AMD EPYC).", "r²SCAN single point with band energies, 5 runs (11 atoms, 5×5×5 k-mesh): from 7 s (bands at 98 k-points) to 17 s (bands at 320 k-points) on 16 vCPUs (AMD EPYC), summing to 60 s.", "BoltzTraP2, band interpolation and Boltzmann transport (11 atoms, 6 bands, 613 irreducible k-points): 33 s on 4 vCPUs (Intel Xeon).", "Together these used 19 vCPU-minutes."]}}